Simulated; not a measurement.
{"formula": "Ti2Rh3Al", "space_group": "P-3m1", "property": "Bader charges", "method": {"name": "r²SCAN, with Bader's analysis of the density", "program": "our DFT code", "known_error": "In our tests on over 100 crystals, our DFT code's and VASP's mean charges of an element differed by 0.01 e in the median, and by about 0.3 e at most, in perchlorates, where our DFT code's match a calculation with all the electrons."}, "notes": ["Sites are numbered by element in the order of the structure's list, and are given only where an element's atoms differ by 0.05 e or more.", "A Bader charge is not an oxidation state: in a salt it's usually smaller, and in an alloy it also counts how the atoms share the space.", "Our own script averages the atoms' charges, and gives any maximum of the density on a bond between two like atoms of a non-metal or metalloid to those atoms.", "Electrons between the atoms, as in an electride, count as an atom's unless the density has a maximum there."], "values": {"mean_charges_e": {"Ti": 1.48, "Rh": -1.61, "Al": 1.87}, "charges_of_unlike_sites_e": {"Ti1": 1.43, "Ti2": 1.53, "Ti3": 1.48, "Rh1": -1.54, "Rh2": -1.69, "Rh3": -1.6}, "mean_basin_volumes_Å3": {"Ti": 9.3, "Rh": 20.3, "Al": 6.0}}, "structure": {"cell": {"a": 4.294, "c": 10.723}, "sites": [["Ti", "1a", 0, 0, 0], ["Ti", "1b", 0, 0, 0.5], ["Ti", "2d", "1/3", "2/3", 0.1685], ["Rh", "2c", 0, 0, 0.2563], ["Rh", "2d", "1/3", "2/3", 0.4188], ["Rh", "2d", "1/3", "2/3", 0.9003], ["Al", "2d", "1/3", "2/3", 0.6624]], "relaxed_in": "r²SCAN", "starting_structure": "a calculated one from the Alexandria database"}, "ground_state": {"method": "r²SCAN", "program": "our DFT code", "energy_above_hull_meV_per_atom": 33, "magnetic_order": "none"}, "run_times": {"this_property": ["Our DFT code, r²SCAN single point with Bader charges (12 atoms, 576 k-points): 36 s on 4 vCPUs (AMD EPYC)."]}}